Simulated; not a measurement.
{"formula": "Sr2NF", "space_group": "Fd-3m", "property": "point defect", "of": {"defect": "O on N's site"}, "method": {"name": "r²SCAN supercell at one k-point, searched from several starting structures in PBEsol, corrected for its size, and set against HSE06's band edges", "program": "VASP 6.6.1, with our DFT code for the band edges and the permittivity, and pydefect 0.10.1 for the correction", "known_error": "Twenty donors' levels were 0.15 eV from measured ones on average, but the seven deeper than 0.1 eV were 0.4 off and the worst 1.4; formation energies were 0.5 eV off for Schottky and Frenkel pairs, nearly all in halides, and a like calculation of neutral oxygen vacancies was 0.8 eV off."}, "notes": ["Charges from +1 to −1 were calculated, in a supercell of 64 atoms whose images lie 10.6 Å apart. There, at one mean-value k-point, away from Γ, VASP relaxed nine defect structures with PBEsol, and then, with r²SCAN, the best at each charge that the defect held. A relaxation stops, often at its first step in the second functional, once it is predicted to gain under 4 meV more in the first or 8 meV in the second, and that gain is counted. One that runs out of steps may have up to 50 meV left. The size correction (after Kumagai and Oba) uses a static permittivity of 21.", "The remaining notes are on the crystal's structure and ground state.", "The gap in r²SCAN is typically 20 to 30% too narrow, by our tests."], "caution": "Some of these results are doubtful; see the notes after them.", "structure": {"origin_choice": 2, "cell": {"a": 10.644}, "sites": [["Sr", "32e", 0.2411, 0.2411, 0.2411], ["N", "16c", 0, 0, 0], ["F", "16d", 0.5, 0.5, 0.5]], "relaxed_in": "r²SCAN", "starting_structure": "a calculated one from the Open Quantum Materials Database"}, "values": {"host_band_gap_eV": 2.45, "stable_charges": [1, -1], "transition_levels": [{"charges": "+1/-1", "above_valence_band_eV": 2.06, "below_conduction_band_eV": 0.39}], "formation_energy_with_fermi_level_at_valence_band_top_eV": {"+1": -1.49, "0": 0.72, "-1": 2.63}, "formation_energy_with_fermi_level_in_mid_gap_eV": -0.26, "growth_for_these_energies": {"favours_the_defect": "most", "chemical_potentials_from_elements_at_0_K_eV": {"O": -5.69, "N": -1.53}, "in_equilibrium_with": ["solid SrF₂ from the Materials Project", "solid Sr₂N from the Materials Project", "solid SrO from the Materials Project"]}, "capture_of_a_carrier": {"charge_before": -1, "captures": "hole", "zero_phonon_line_eV": 1.91, "relaxation_energy_eV": 0.49, "mean_phonon_energy_meV": 36, "huang_rhys_factor": 13.5, "classical_barrier_to_nonradiative_capture_eV": 1.04, "emission_peak_if_radiative_eV": 1.42, "emission_width_at_300_K_eV": 0.4}}, "ground_state": {"method": "r²SCAN", "program": "our DFT code", "energy_above_hull_meV_per_atom": 0, "magnetic_order": "none"}, "notes_on_the_results": {"notes": ["Aligned by the mean electrostatic potential, HSE06's valence-band top lies 0.51 eV below r²SCAN's, and its conduction-band bottom 0.18 eV above r²SCAN's, whose gap is 1.76 eV with the supercell's settings. Unless it is said below, a deep level stays put while those edges move, so its depth changes by that edge's shift.", "The level (+1/−1) takes more than one electron at once (negative U), and there the charge 0 lies 0.15 eV higher.", "At a charge of +1, it has 6 Sr at 2.60 Å, where N had 6 Sr at 2.57 Å. At a charge of −1, it has 6 Sr at 2.55 to 2.62 Å, where N had 6 Sr at 2.57 Å, and 2 F atoms have moved 2.2 Å off their sites.", "At a charge of −1 the defect can capture a hole from the valence-band top, which frees 1.91 eV. The atoms then move, by 2.0 amu^½ Å in mass-weighted distance, and give 0.49 eV to phonons, so the emission peaks at 1.42 eV. Of that relaxation, 0.28 eV is the correction for the cell's size, mostly for the ions' polarisation beyond it. The motion and its forces are only those within the cell. By the forces that set off that motion, the phonons' mean energy is 36 meV, and so the Huang–Rhys factor is 14. That makes the band 0.31 eV wide at half its height in the cold, and 0.40 eV at 300 K. The two states' parabolas cross 1.0 eV up, which is the classical barrier to capture without light. Any error in HSE06's gap passes into these energies. This capture is at the level (0/−1), 1.91 eV above the valence-band top and 0.54 eV below the conduction-band bottom. That isn't among the levels above, since the state at a charge of 0 misses being stable by 0.15 eV where it comes nearest. In that state, with one unpaired electron and 70% of the atoms' spin on four Sr and four N, it has 6 Sr at 2.58 to 2.61 Å, where N had 6 Sr at 2.57 Å, and 2 F atoms have moved 2.1 Å off their sites. Stiff modes rule the phonons' mean energy, so the Huang–Rhys factor is a lower bound. The hole is taken from its band's edge, though by this method it first traps itself in this crystal, by 0.45 eV, which would lower the zero-phonon line by as much. In our tests in GaN, this method's emission peaks were 0.15 to 0.9 eV too low.", "F₂, N₂ and O₂ are taken as no richer than at 1000 K and 1 bar, and all else is at 0 K. With the Fermi level less than 1.49 eV above the valence-band top its energy is below zero, so it would form until it had pushed the Fermi level back.", "Only the nearest neighbours are listed, so longer bonds may be left out. HSE06 often makes so wide a gap too narrow, by a few tenths of an eV or, in the widest, by over 2 eV, so levels may lie further from one edge or both than is given, and one just inside the true gap may be missed. The edges' error also passes into the formation energies of charged states, and of those with a shallow or localised carrier.", "Another form of this crystal is 2 meV per atom lower, so this one may be unstable to a distortion that this supercell can't hold."]}, "run_times": {"this_property": ["Our DFT code, r²SCAN single point (16 atoms, 3×3×3 k-mesh): 6 s on 4 vCPUs (AMD EPYC).", "Our DFT code, HSE06 single point with band energies (16 atoms, 3×3×3 k-mesh, bands at 2 k-points): 37 s on 16 vCPUs (AMD EPYC).", "Our DFT code, r²SCAN single point with band energies (16 atoms, 4×4×4 k-mesh, bands at 4 k-points): 9 s on 4 vCPUs (AMD EPYC).", "Our DFT code, r²SCAN DFPT Γ-point phonons, permittivity and Born charges with their ground state (16 atoms, 4×4×4 k-mesh, further k-points of its own for the field's response): 23 s on 16 vCPUs (AMD EPYC).", "pydefect, finite-size charge corrections, 9 runs: 2 to 3 s each on 4 vCPUs, summing to 21 s.", "Its runs, timed or not, include those on the perfect crystal, and any on an element, but not those behind its hull of competing phases."]}}